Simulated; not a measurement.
{"formula": "AgInSe2", "space_group": "I-42d", "property": "point defect", "of": {"defect": "Se vacancy"}, "method": {"name": "r²SCAN+rVV10 supercell at one k-point, searched from several starting structures in PBEsol, corrected for its size, and set against HSE06's band edges", "program": "VASP 6.6.1, with our DFT code for the band edges and the permittivity, and pydefect 0.10.1 for the correction", "known_error": "Seven anion vacancies' levels were 0.6 eV from measured ones on average; formation energies were 0.5 eV off for Schottky and Frenkel pairs, nearly all in halides, and a like calculation of neutral oxygen vacancies was 0.8 eV off."}, "notes": ["The remaining notes are on the crystal's structure and ground state.", "r²SCAN+rVV10 puts Cu's and Ag's filled d levels too high, so such a compound's gap is typically 0.6 to 1.1 eV too narrow, and can close."], "caution": "Some of these results are doubtful; see the notes after them.", "structure": {"cell": {"a": 6.117, "c": 11.803}, "sites": [["Ag", "4a", 0, 0, 0], ["In", "4b", 0, 0, 0.5], ["Se", "8d", 0.2555, 0.25, 0.125]], "relaxed_in": "r²SCAN+rVV10", "starting_structure": "a measured one from the Crystallography Open Database"}, "values": {"host_band_gap_eV": 0.93, "stable_charges": [2, 0], "transition_levels": [{"charges": "+2/0", "above_valence_band_eV": 0.17, "below_conduction_band_eV": 0.76}], "formation_energy_with_fermi_level_at_valence_band_top_eV": {"+2": 1.22, "0": 1.55, "-1": 2.6, "-2": 4.05}, "formation_energy_with_fermi_level_in_mid_gap_eV": 1.55, "growth_for_these_energies": {"favours_the_defect": "most", "chemical_potentials_from_elements_at_0_K_eV": {"Se": -0.59}, "in_equilibrium_with": ["elemental Ag", "solid AgIn₃Se₅ (structure by analogy)"]}, "opposite_growth": {"chemical_potentials_from_elements_at_0_K_eV": {"Se": 0.0}, "in_equilibrium_with": ["elemental Se"], "adds_to_formation_energy_eV": 0.59}}, "ground_state": {"method": "r²SCAN+rVV10", "program": "our DFT code", "energy_above_hull_meV_per_atom": 0, "magnetic_order": "none"}, "notes_on_the_results": {"notes": ["Charges from +2 to −2 were calculated, in a supercell of 48 atoms whose images lie 11.3 Å apart. There, at one mean-value k-point, away from Γ, VASP relaxed 13 defect structures with PBEsol, and then, with r²SCAN+rVV10, the best at each charge that the defect held. A relaxation stops, often at its first step in the second functional, once it is predicted to gain under 4 meV more in the first or 8 meV in the second, and that gain is counted. One that runs out of steps may have up to 50 meV left. The size correction (after Kumagai and Oba) uses a static permittivity of 10.5 to 11.1 by axis, from our DFT code's perturbation theory with r²SCAN. That functional gives this crystal a direct gap of only 0.41 eV, so the permittivity is a rough one, from a coarse k-mesh that avoids the points of high symmetry.", "Aligned by the mean electrostatic potential, HSE06's valence-band top lies 0.35 eV below r²SCAN+rVV10's, and its conduction-band bottom 0.24 eV above r²SCAN+rVV10's, whose gap is 0.35 eV with the supercell's settings. Unless it is said below, a deep level stays put while those edges move, so its depth changes by that edge's shift.", "The level (+2/0) takes more than one electron at once (negative U), and there the charge +1 lies at most 0.17 eV higher (as 0 with a free hole). No negative state was found to be stable in the gap (though the crossing (0/−1) lies only 0.11 eV inside the conduction band).", "At a charge of +2, its 2 nearest In (at first 2.60 Å away) move about 0.9 Å outwards, and its 2 nearest Ag (at first 2.64 Å away) move about 0.65 Å outwards. At a charge of 0, its 2 nearest In (at first 2.60 Å away) move about 0.55 Å inwards, and its 2 nearest Ag (at first 2.64 Å away) move about 0.6 Å outwards.", "At a charge of −2 it or the atoms near it can rearrange, but the best such structure that was found misses being stable by 0.64 eV where it comes nearest: one Ag atom nearby moves 1.0 Å towards the site, and then has 1 Ag at 2.78 Å, 3 Se at 2.88 to 3.00 Å and 2 In at 2.94 Å, while one other Ag atom moves 1.0 Å towards the site.", "That near the valence-band top, and at so high a charge, (+2/0) may not lie in the gap at all, given the error of the correction for the cell's size.", "The level (+2/0) lies inside r²SCAN's own valence band, and would leave the gap if it moved with that edge to HSE06's. Only the nearest neighbours are listed, so longer bonds may be left out."]}, "run_times": {"this_property": ["Our DFT code, r²SCAN single point, 2 runs (8 atoms): 8 s (75 k-points) and 14 s (200 k-points) on 4 vCPUs.", "Our DFT code, r²SCAN single point with band energies, 3 runs (8 atoms, 5×5×5 k-mesh): from 10 s (bands at 3 k-points) to 20 s (bands at 70 k-points) on 4 vCPUs (AMD EPYC), summing to 40 s.", "Our DFT code, HSE06 single point, 2 runs (8 atoms, 75 k-points): 35 to 37 s each on 16 vCPUs (AMD EPYC).", "Our DFT code, r²SCAN DFPT permittivity and Born charges with their ground state (8 atoms, 75 k-points): 2.3 min on 16 vCPUs (AMD EPYC).", "Our DFT code, r²SCAN DFPT Γ-point phonons with their ground state (8 atoms, 75 k-points): 11 min on 16 vCPUs (AMD EPYC).", "pydefect, finite-size charge corrections, 15 runs: 2 to 3 s each on 4 vCPUs, summing to 37 s.", "Its runs, timed or not, include those on the perfect crystal, and any on an element, but not those behind its hull of competing phases."]}}